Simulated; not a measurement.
{"series": "Substitutes for N, and its vacancy, at the threading screw (c-type) dislocation in GaN", "what_changes": "the defect", "about": "These values are gathered from the members' own records, and the series may have further members that aren't given here. A pair of members is compared in the methods that have both. The methods disagree on it if two put it in opposite orders, each by more than any stated margin, and it's otherwise too close to tell if one is within that margin. Signs are counted likewise. A percentage is null where the mean size is within the margin. Agreement between methods doesn't show that they're right.", "quantities": [{"quantity": "the binding energy at the best place found, with the Fermi level at mid-gap unless a note says otherwise, in eV (positive for attraction)", "methods_and_checks": ["Plane-wave PAW DFT, on periodic arrays of dislocations 1 to 4 nm apart. r²SCAN relaxed the structures, and the other methods are single points. This kind of calculation missed its small check against measurements. In Si, r²SCAN binds neutral O 44% and neutral B 90% more strongly than measured, and neutral Au 53% more weakly, though measurements average over sites. A weaker check of sites, mostly against images of nitride alloys, passed with 9 of 10: in eight cases in GaN, AlN and diamond (four from one experiment) r²SCAN puts the solute on the observed side of the core, as its size alone would, and in GaN it picks the dislocation that gathers more Al, but not the one that gathers more Mg. Binding energies in other hosts, and the charge levels, are unchecked."], "members": [{"member": "vacancy", "note": "Its charge is +1 at the core and +1 in the perfect crystal.", "r²SCAN": 3.02, "HSE06": 2.91, "dielectric-dependent r²SCAN hybrid": 3.22}, {"member": "H", "note": "Its charge is +1 at the core and +2 in the perfect crystal.", "r²SCAN": 4.52, "HSE06": 4.34, "dielectric-dependent r²SCAN hybrid": 4.62}, {"member": "O", "note": "Its charge is +1 at the core and +1 in the perfect crystal.", "r²SCAN": 1.17, "HSE06": 1.22, "dielectric-dependent r²SCAN hybrid": 1.32}, {"member": "F", "note": "Its charge is +2 at the core and +2 in the perfect crystal.", "r²SCAN": 2.31, "HSE06": 2.34, "dielectric-dependent r²SCAN hybrid": 2.45}, {"member": "P", "note": "Its charge is +2 at the core and 0 in the perfect crystal. Its record lists doubts.", "r²SCAN": 3.2, "HSE06": 3.52, "dielectric-dependent r²SCAN hybrid": 3.58}, {"member": "S", "note": "Its charge is +1 at the core and +1 in the perfect crystal.", "r²SCAN": 1.81, "HSE06": 1.84, "dielectric-dependent r²SCAN hybrid": 1.88}, {"member": "As", "note": "Its charge is +2 at the core and 0 in the perfect crystal.", "r²SCAN": 3.28, "HSE06": 3.5, "dielectric-dependent r²SCAN hybrid": 3.46}, {"member": "Se", "note": "Its charge is +1 at the core and +1 in the perfect crystal.", "r²SCAN": 2.17, "HSE06": 2.2, "dielectric-dependent r²SCAN hybrid": 2.23}], "agreement": {"margin": 0.03, "all methods": {"on_each_member's_sign": {"agree": 8, "disagree": 0}, "on_each_pair's_order": {"agree": 27, "disagree": 1}}, "HSE06 against r²SCAN": {"on_each_member's_sign": {"agree": 8, "disagree": 0}, "on_each_pair's_order": {"agree": 27, "disagree": 0, "too_close_to_tell": 1}, "mean_difference": 0.0488, "mean_absolute_difference_as_percent_of_the_mean_size": 4.5, "mean_absolute_difference_in_changes_between_members_as_percent_of_their_mean_size": 15.1}, "dielectric-dependent r²SCAN hybrid against r²SCAN": {"on_each_member's_sign": {"agree": 8, "disagree": 0}, "on_each_pair's_order": {"agree": 27, "disagree": 1}, "mean_difference": 0.16, "mean_absolute_difference_as_percent_of_the_mean_size": 6.0, "mean_absolute_difference_in_changes_between_members_as_percent_of_their_mean_size": 9.1}}}]}